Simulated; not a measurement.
{"formula": "PaSeBr2", "space_group": "P2_1/m", "property": "Bader charges", "method": {"name": "r²SCAN+rVV10, with Bader's analysis of the density", "program": "our DFT code", "known_error": "In our tests on over 100 crystals, our DFT code's and VASP's mean charges of an element differed by 0.01 e in the median, and by about 0.3 e at most, in perchlorates, where our DFT code's match a calculation with all the electrons."}, "notes": ["A Bader charge is not an oxidation state: in a salt it's usually smaller, and in an alloy it also counts how the atoms share the space.", "Our own script averages the atoms' charges, and gives any maximum of the density on a bond between two like atoms of a non-metal or metalloid to those atoms.", "The values leave out spin–orbit coupling.", "The remaining notes are on the crystal's structure and ground state.", "Few compounds of Pa have been made, so a missing competing phase is likelier than usual.", "A partly filled 5f shell has several states in r²SCAN, and a calculation can end in one that is up to 0.1 eV per atom above the lowest, with another gap and another ranking of the magnetic orders.", "r²SCAN puts the filled 5f levels of protactinium too high and the empty ones too low, so the real gap may be much wider than r²SCAN's, as it was by 1.5 to 2 eV in our tests of three dioxides.", "With spin–orbit coupling a gap in r²SCAN+rVV10 is usually too narrow, so it needn't be nearer the real one than the gap without.", "r²SCAN+rVV10 can choose the wrong magnetic order, or give one to a crystal that really has none."], "caution": "The crystal's structure or ground state is in some doubt; see the notes after the results.", "structure": {"cell": {"a": 6.609, "b": 4.272, "c": 9.726, "beta": 90.54}, "sites": [["Pa", "2e", 0.1012, 0.25, 0.1796], ["Se", "2e", 0.7606, 0.25, 0.9902], ["Br", "2e", 0.0842, 0.25, 0.6633], ["Br", "2e", 0.4361, 0.25, 0.338]], "relaxed_in": "r²SCAN+rVV10", "starting_structure": "a calculated one from the Alexandria database"}, "values": {"mean_charges_e": {"Pa": 2.21, "Se": -1.03, "Br": -0.59}, "mean_basin_volumes_Å3": {"Pa": 21.4, "Se": 36.5, "Br": 39.3}}, "ground_state": {"method": "r²SCAN+rVV10", "program": "our DFT code", "energy_above_hull_meV_per_atom": 75, "magnetic_order": "antiferromagnetic"}, "notes_on_the_results": {"notes": ["The remaining notes are on the crystal's structure and ground state.", "The crystal's relaxation moved far from the starting structure.", "The ground state's moments on protactinium are the spins alone, without the orbital moments that spin–orbit coupling brings. The real moments on protactinium, and their order, may be quite different, or they may vanish."]}, "run_times": {"this_property": ["Our DFT code, r²SCAN+rVV10 single point with Bader charges (16 atoms, 72 k-points, spin-polarised): 3.1 min on 16 vCPUs (Intel Xeon)."]}}